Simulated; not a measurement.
{"formula": "EuPd2Si2", "space_group": "I4/mmm", "property": "relaxed structure and ground state", "method": {"name": "PBE0", "program": "dft", "in_general": "The crystal is relaxed with density functional theory in a plane-wave PAW code, using PBE0, a hybrid functional with a quarter of exact exchange, with spin. DFT starts from a learned potential's guess (PET-MAD or PET-OMat) where that lies near the starting structure, and from the starting structure too where the guess goes far. A few collinear magnetic orders are tried wherever a moment survives, and the relaxation keeps the starting symmetry unless such an order lowers it. All this is at 0 K, for perfectly ordered crystals, without zero-point energy, spin–orbit coupling, a Hubbard U or long-range dispersion forces. Here r²SCAN relaxes each crystal first and searches its magnetic orders. PBE0 then relaxes it again on a coarser k-mesh, and its energy is corrected to the usual mesh by the change that r²SCAN shows between the two. In HSE06, where we tested it, that leaves an error of about 2 meV per atom in an insulator, and up to 20 in a metal. Where both functionals give a crystal no moments and a gap of over 0.15 eV, and r²SCAN shows that the coarser mesh displaces its structure, that is corrected in the same way."}, "notes": ["Eu's 4f electrons are in the valence. Functionals often place such levels poorly, and we haven't tested PBE0 on them.", "PBE0 began from r²SCAN's result, and ran on a coarser k-mesh. Its energy is corrected to the usual mesh by the change that r²SCAN shows between the two, which in a metal leaves it uncertain by 5 to 20 meV per atom."], "structure": {"cell": {"a": 4.266, "c": 9.884}, "sites": [["Eu", "2a", 0, 0, 0], ["Pd", "4d", 0, 0.5, 0.25], ["Si", "4e", 0, 0, 0.3764]], "relaxed_in": "PBE0", "starting_structure": "a calculated one from the Materials Project", "before_relaxation": {"space_group": "I4/mmm", "cell": {"a": 4.237, "c": 9.953}, "sites": [["Eu", "2a", 0, 0, 0], ["Pd", "4d", 0, 0.5, 0.25], ["Si", "4e", 0, 0, 0.3785]]}}, "values": {"volume_Å3_per_atom": 17.99, "density_g_per_cm3": 7.77, "formation_energy_eV_per_atom": -0.824, "band_gap_eV": 0.0, "magnetic_order": "antiferromagnetic", "net_spin_moment_μB_per_formula_unit": 0.0, "largest_atomic_spin_moment_μB": 6.89}, "notes_on_the_results": {"notes": ["Relaxed EuPd₂Si₂: space group I4/mmm, 5 atoms in the primitive cell, 17.99 Å³ per atom, 7.77 g/cm³", "Neighbours: Eu has 8 Si at 3.25 Å and 8 Pd at 3.26 Å [2 more Si at 3.72 Å]. Pd has 4 Si at 2.47 Å, 4 Pd at 3.02 Å and 4 Eu at 3.26 Å. Si has 1 Si at 2.44 Å, 4 Pd at 2.47 Å and 4 Eu at 3.25 Å [1 more Eu at 3.72 Å].", "Formation energy: −0.824 eV per atom, from distorted bcc Eu (space group Cmme, antiferromagnetic in the lowest state that our search found in PBE0), fcc Pd (space group Fm-3m, ferromagnetic in the lowest state that our search found in PBE0, unlike the real metal) and Si (space group Fd-3m).", "Magnetism: undecided, since PBE0 can't rank its best parallel and opposed orders. The results here are for the one that is antiferromagnetic, with no net moment. Spins are parallel out to 4.27 Å, and opposed in all of the Eu–Eu pairs at 5.79 Å and in none at 6.03 Å. The spins form alternating (001) layers, 4.9 Å apart. The moments within atomic spheres, whose radii are about 0.4 of each atom's shortest bond and so grow with it, are Eu ±6.89 μB. r²SCAN searched the magnetic orders from four collinear starts, and its best with opposed spins was then relaxed in PBE0, as were parallel spins. In PBE0 it lies 22 meV per Eu below them, give or take 100 on these k-meshes, which is too little to rank them. The order that can't be ranked against this one has a net moment. In r²SCAN itself, the best order with opposed spins lies 19.6 meV per Eu below parallel spins.", "r²SCAN had relaxed the crystal to 17.78 Å³ per atom.", "Band gap (PBE0): none, so it is a metal."]}, "run_times": {"this_calculation": ["r²SCAN single point, 13 runs (spin-polarised): from 6 s (5 atoms, 6×6×6 k-mesh) to 36 s (10 atoms, 486 k-points) on 4 vCPUs (AMD EPYC), summing to 3.3 min.", "r²SCAN single point (10 atoms, 256 k-points, spin-polarised, light settings): 10 s on 16 vCPUs (AMD EPYC).", "r²SCAN relaxation, 2 runs (spin-polarised): 8 s (5 atoms, 512 k-points, 4 steps) and 13 s (10 atoms, 486 k-points, 5 steps) on 16 vCPUs (AMD EPYC).", "PBE0 single point, 4 runs (spin-polarised): from 57 s (5 atoms, 6×6×6 k-mesh) to 3.1 min (10 atoms, 108 k-points) on 16 vCPUs, summing to 9.7 min.", "PBEsol+U single point, 4 runs (spin-polarised): from 3 s (5 atoms, 32 k-points) to 6 s (10 atoms, 16 k-points) on 4 vCPUs (AMD EPYC), summing to 19 s.", "PBEsol+U search for the lowest filling of the orbitals, 2 runs (spin-polarised, light settings): 4 s (5 atoms, 32 k-points) and 8 s (10 atoms, 16 k-points) on 4 vCPUs (AMD EPYC).", "PBE0 relaxation, 2 runs (spin-polarised, 5 steps): 3.9 min (5 atoms, 6×6×6 k-mesh) and 7.3 min (10 atoms, 108 k-points) on 16 vCPUs (AMD EPYC).", "Together these used 6.0 vCPU-hours."]}}